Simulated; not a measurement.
{"formula": "MgZnSe2", "space_group": "Pmn2_1", "property": "spin–orbit splittings at the band edges", "method": {"name": "r²SCAN with spin–orbit coupling", "program": "dft", "known_error": "In our tests on 11 semiconductors with no atom heavier than tellurium, r²SCAN's split-off energies were typically 5% under the measured ones (in Carrier and Wei, arXiv:cond-mat/0403409), while its gaps are usually too narrow, and its spin splittings have had only one test against measurement (Sakano et al., arXiv:1205.3005)."}, "notes": ["The bands, and so the gap, were made self-consistent with spin–orbit coupling, with no atom moved.", "The remaining notes are on the crystal's structure and ground state.", "The gap in r²SCAN+rVV10 is typically 20 to 30% too narrow, by our tests."], "structure": {"cell": {"a": 4.079, "b": 7.131, "c": 6.657}, "sites": [["Mg", "2a", 0, 0.0864, 0], ["Zn", "2a", 0, 0.4209, 0.499], ["Se", "2a", 0, 0.0958, 0.6168], ["Se", "2a", 0, 0.4262, 0.129]], "relaxed_in": "r²SCAN+rVV10", "starting_structure": "a calculated one from the Alexandria database"}, "values": {"r²SCAN_gap_without_the_coupling_eV": 2.56, "r²SCAN_gap_with_the_coupling_eV": 2.45, "valence_top_at": "Γ", "conduction_bottom_at": "Γ", "valence_split_off_energy_eV": 0.37, "valence_spin_splitting_meV": 0, "valence_spin_splitting_coefficient_α_eV_Å": 0.12, "conduction_spin_splitting_meV": 0, "conduction_spin_splitting_coefficient_α_eV_Å": "under 0.05"}, "ground_state": {"method": "r²SCAN+rVV10", "program": "dft", "energy_above_hull_meV_per_atom": 27, "magnetic_order": "none"}, "notes_on_the_results": {"notes": ["Without the coupling, the valence edge at Γ has three levels within 54 meV. With it, the second pair of levels there lies 30 meV lower than the first, and the third 385 meV lower. That fits one threefold level which the crystal field has split, with a split-off energy of 368 meV, though the levels' orbitals weren't examined.", "Without the coupling, the conduction edge isn't a threefold level that lies clear of the other bands, so it gets no split-off energy.", "Spins at the valence edge: the band's two branches lie within 1 meV of each other. Near Γ they part by 2αk, with a linear coefficient α of 0.12 eV Å along [1 0 0] and next to nothing across it. The spins keep mostly to one axis, along [0 1 0]. Their component along it makes up 100% of their squared length, with each direction of k weighted by its splitting squared. By the same measure, Rashba's pattern makes up 53%.", "Spins at the conduction edge: the band's two branches lie within 1 meV of each other. Near Γ they have no splitting that is linear in k, or one with a coefficient under 0.05 eV Å."]}, "run_times": {"this_property": ["r²SCAN single point, 2 runs (8 atoms): 9 s (54 k-points) and 15 s (192 k-points) on 4 vCPUs (AMD EPYC).", "r²SCAN single point with band energies, 2 runs (8 atoms, 54 k-points): 8 s (bands at 4 k-points) and 14 s (bands at 87 k-points) on 4 vCPUs (AMD EPYC).", "r²SCAN+SOC single point with band energies (8 atoms, 54 k-points, with a search for the band edges over many further k-points): 27 s on 16 vCPUs (AMD EPYC).", "Together these used 10 vCPU-minutes."]}}